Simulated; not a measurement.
{"formula": "Cd3BeTe4", "space_group": "P-43m", "property": "spin–orbit splittings at the band edges", "method": {"name": "r²SCAN with spin–orbit coupling", "program": "dft", "known_error": "In our tests on 11 semiconductors with no atom heavier than tellurium, r²SCAN's split-off energies were typically 5% under the measured ones (in Carrier and Wei, arXiv:cond-mat/0403409), while its gaps are usually too narrow, and its spin splittings have had only one test against measurement (Sakano et al., arXiv:1205.3005)."}, "notes": ["The bands, and so the gap, were made self-consistent with spin–orbit coupling, with no atom moved.", "The remaining notes are on the crystal's structure and ground state.", "The gap in r²SCAN+rVV10 is typically 20 to 30% too narrow, by our tests.", "With spin–orbit coupling a gap in r²SCAN+rVV10 is usually too narrow, so it needn't be nearer the real one than the gap without."], "values": {"r²SCAN_gap_without_the_coupling_eV": 1.75, "r²SCAN_gap_with_the_coupling_eV": 1.49, "valence_top_at": "Γ", "conduction_bottom_at": "Γ", "valence_split_off_energy_eV": 0.83, "valence_spin_splitting_meV": 0, "conduction_spin_splitting_meV": 0, "conduction_spin_splitting_coefficient_α_eV_Å": "under 0.05"}, "structure": {"cell": {"a": 6.294}, "sites": [["Cd", "3c", 0, 0.5, 0.5], ["Be", "1a", 0, 0, 0], ["Te", "4e", 0.2278, 0.2278, 0.2278]], "relaxed_in": "r²SCAN+rVV10", "starting_structure": "a calculated one, made by putting other elements into a structure from the Materials Project or the Crystallography Open Database and relaxing it with the learned potential PET-OMat"}, "ground_state": {"method": "r²SCAN+rVV10", "program": "dft", "energy_above_hull_meV_per_atom": 30, "magnetic_order": "none"}, "notes_on_the_results": {"notes": ["Without the coupling, the valence edge at Γ is a threefold level. With it, the edge there is fourfold, counting spins, and a twofold level lies 835 meV lower, which is the split-off energy.", "Without the coupling, the conduction edge isn't a threefold level that lies clear of the other bands, so it gets no split-off energy.", "Spins at the valence edge: the band's two branches lie within 1 meV of each other. At Γ the level is fourfold, or nearly, so no one linear coefficient describes it.", "Spins at the conduction edge: the band's two branches lie within 1 meV of each other. Near Γ they have no splitting that is linear in k, or one with a coefficient under 0.05 eV Å."]}, "run_times": {"this_property": ["r²SCAN single point, 2 runs (8 atoms): 6 s (54 k-points) and 12 s (256 k-points) on 4 vCPUs (AMD EPYC).", "r²SCAN single point with band energies, 2 runs (8 atoms, 54 k-points): 6 s (bands at 8 k-points) and 7 s (bands at 19 k-points) on 4 vCPUs (AMD EPYC).", "r²SCAN+SOC single point with band energies (8 atoms, 54 k-points, with a search for the band edges over many further k-points): 22 s on 16 vCPUs (AMD EPYC).", "Together these used 7.9 vCPU-minutes."]}}